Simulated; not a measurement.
{"formula": "AgSO3F", "space_group": "P2_1", "property": "point defect", "of": {"defect": "N on O's site", "site": ["O", "2a", 0.0593, 0.2676, 0.7523]}, "method": {"name": "r²SCAN supercell at one k-point, searched from several starting structures in PBEsol, corrected for its size, and set against HSE06's band edges", "program": "VASP 6.6.1, with our DFT code for the band edges and the permittivity, and pydefect 0.10.1 for the correction", "known_error": "Twenty-four acceptors' levels were 0.26 eV from measured ones on average, and mostly too deep, and localised holes were up to 0.8 eV too deep; formation energies were 0.5 eV off for Schottky and Frenkel pairs, nearly all in halides, and a like calculation of neutral oxygen vacancies was 0.8 eV off."}, "notes": ["F₂, N₂ and O₂ are taken as no richer than at 1000 K and 1 bar, and all else is at 0 K.", "The remaining notes are on the crystal's structure and ground state.", "r²SCAN puts Cu's and Ag's filled d levels too high, so such a compound's gap is typically 0.8 to 1.5 eV too narrow, and can close."], "caution": "Some of these results are doubtful; see the notes after them.", "structure": {"cell": {"a": 5.402, "b": 8.205, "c": 7.57, "beta": 94.94}, "sites": [["Ag", "2a", 0.2074, 0, 0.1942], ["Ag", "2a", 0.2076, 0.5253, 0.2227], ["S", "2a", 0.2742, 0.2844, 0.6511], ["S", "2a", 0.3231, 0.7619, 0.8228], ["O", "2a", 0.0593, 0.2676, 0.7523], ["O", "2a", 0.2156, 0.6151, 0.8896], ["O", "2a", 0.2201, 0.9144, 0.8791], ["O", "2a", 0.2632, 0.4164, 0.5261], ["O", "2a", 0.4067, 0.2599, 0.1705], ["O", "2a", 0.488, 0.7646, 0.2457], ["F", "2a", 0.2396, 0.7582, 0.6177], ["F", "2a", 0.2587, 0.1233, 0.5315]], "relaxed_in": "r²SCAN", "starting_structure": "a calculated one from the Materials Project"}, "values": {"host_band_gap_eV": 4.39, "stable_charges": [0, -1], "further_charges_may_be_stable": true, "transition_levels": [{"charges": "0/-1", "above_valence_band_eV": 2.27, "below_conduction_band_eV": 2.12, "kind": "hole localised at the defect"}], "formation_energy_with_fermi_level_at_valence_band_top_eV": {"0": 2.91, "-1": 5.18}, "formation_energy_with_fermi_level_in_mid_gap_eV": 2.91, "growth_for_these_energies": {"favours_the_defect": "most", "chemical_potentials_from_elements_at_0_K_eV": {"N": -1.03, "O": -1.73}, "in_equilibrium_with": ["N₂ gas at 1000 K and 1 bar", "solid Ag₂S from the Materials Project", "solid SOF₂ from the Materials Project"]}, "unpaired_electrons": {"0": 1, "-1": 0}, "capture_of_a_carrier": {"charge_before": 0, "captures": "electron", "zero_phonon_line_eV": 2.12, "relaxation_energy_eV": 0.92, "mean_phonon_energy_meV": 71, "huang_rhys_factor": null, "classical_barrier_to_nonradiative_capture_eV": 0.4, "emission_peak_if_radiative_eV": 1.21, "emission_width_at_300_K_eV": 0.64}}, "ground_state": {"method": "r²SCAN", "program": "our DFT code", "energy_above_hull_meV_per_atom": 0, "magnetic_order": "none"}, "notes_on_the_results": {"notes": ["Charges from +1 to −1 were calculated, in a supercell of 72 atoms whose images lie 9.7 Å apart. There, at one mean-value k-point, away from Γ, VASP relaxed twelve defect structures with PBEsol, and then, with r²SCAN, the best at each charge that the defect held. A relaxation stops, often at its first step in the second functional, once it is predicted to gain under 4 meV more in the first or 8 meV in the second, and that gain is counted. One that runs out of steps may have up to 50 meV left. The size correction (after Kumagai and Oba) uses a static permittivity of 5.6 to 6.3 by axis. Of three sites it is on the one that is lowest at a charge of −1, by 0.18 and 0.38 eV in PBEsol. Its other charges were started only there, and on another site its levels may differ. Of the six sites that O has, only three were calculated.", "Aligned by the mean electrostatic potential, HSE06's valence-band top lies 0.96 eV below r²SCAN's, and its conduction-band bottom 0.57 eV above r²SCAN's, whose gap is 2.86 eV with the supercell's settings. Unless it is said below, a deep level stays put while those edges move, so its depth changes by that edge's shift.", "At the level (0/−1) the hole is localised on a single Ag (one with 1 N and 2 O neighbours). Its energy is taken from the orbital that it empties, in the distorted cell with that orbital filled, since r²SCAN would spread it out, and moves with the valence-band top from r²SCAN to HSE06. It isn't known whether the defect can turn positive, since no starting structure put a second hole into the first one's distortion.", "At a charge of −1, it has 1 S at 1.49 Å and 2 Ag at 2.18 Å, where O had 1 S at 1.45 Å, and lies 0.4 Å off the site, and one Ag atom has moved 1.3 Å towards the defect's site. At a charge of 0 the defect has the localised hole. 62% of its orbital is on one Ag, with 15% on one N nearby. The Ag's bond to N, of 2.17 Å, shortens by 0.06 Å, and its 2 bonds to O, of 2.20 to 2.58 Å, shorten by between 0.01 and 0.27 Å.", "At a charge of 0 the defect can capture an electron from the conduction-band bottom, which frees 2.12 eV. The atoms then move, by 6.5 amu^½ Å in mass-weighted distance, and give 0.92 eV to phonons, so the emission peaks at 1.21 eV. Of that relaxation, 0.41 eV is the correction for the cell's size, mostly for the ions' polarisation beyond it. The motion and its forces are only those within the cell. By the forces that set off that motion, the phonons' mean energy is 71 meV, and so the Huang–Rhys factor is 13. That makes the band 0.60 eV wide at half its height in the cold, and 0.64 eV at 300 K. The two states' parabolas cross 0.40 eV up, which is the classical barrier to capture without light. Any error in HSE06's gap passes into these energies. Stiff modes rule the phonons' mean energy, and far softer ones the atoms' motion, so that Huang–Rhys factor can't be trusted. The electron is taken from its band's edge, though by this method it first traps itself in this crystal, by 0.28 eV, which would lower the zero-phonon line by as much. In our tests in GaN, this method's emission peaks were 0.15 to 0.9 eV too low.", "These further numbers aren't settled. A state at a charge of +1 isn't counted, since this method can't put a further, loosely held hole on the same footing as the trapped first one. If it is counted, then by r²SCAN's own states, at +1, 0 and −1, without the trapped one, (+1/0) lies 0.50 eV above the valence-band top.", "By this method a hole also traps itself in the perfect crystal, by 1.04 eV, so no more than the rest of its depth binds it to the defect.", "Only the nearest neighbours are listed, so longer bonds may be left out. HSE06 often makes so wide a gap too narrow, by a few tenths of an eV or, in the widest, by over 2 eV, so levels may lie further from one edge or both than is given, and one just inside the true gap may be missed. The edges' error also passes into the formation energies of charged states, and of those with a shallow or localised carrier."]}, "run_times": {"this_property": ["Our DFT code, r²SCAN single point (24 atoms, 36 k-points): 24 s on 4 vCPUs (Intel Xeon 6975P-C).", "Our DFT code, HSE06 single point with band energies (24 atoms, 36 k-points, bands at 1 k-point): 2.5 min on 16 vCPUs (AMD EPYC).", "Our DFT code, r²SCAN single point with band energies (24 atoms, 60 k-points, bands at 4 k-points): 18 s on 4 vCPUs (AMD EPYC 9R45).", "Our DFT code, r²SCAN DFPT Γ-point phonons, permittivity and Born charges with their ground state (24 atoms, 36 k-points, further k-points of its own for the field's response): 7 s on one H100 GPU.", "pydefect, finite-size charge corrections, 17 runs: 2 to 5 s each on 4 vCPUs, summing to 52 s.", "Its runs, timed or not, include those on the perfect crystal, and any on an element, but not those behind its hull of competing phases."]}}